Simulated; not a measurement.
{"formula": "Cs3Np2OCl10", "space_group": "C2/m", "property": "Mössbauer parameters", "of": {"nucleus": "237Np"}, "method": {"name": "r²SCAN", "program": "dft", "known_error": "In our tests its isomer shifts missed 6 measured ones by 6 mm/s on average, of a range of 92."}, "notes": ["The parameters are for atoms at rest. They are calculated with harder PAW data than usual. Velocities are for the γ ray of 59.54 keV. They are calculated without the U, on the structure and in the magnetic order that r²SCAN+U gave. The coupling is eQVzz, for the ground level's tabulated quadrupole moment Q of +3886 mb (Stone, IAEA, INDC(NDS)-0833, 2021). A site's number counts its element's sites in the structure's order.", "The isomer shift is against NpAl₂, from the density at the nucleus by a straight line that is fitted to the measured shifts of 6 sites. So few sites, of which only one is in a metal, make the known error itself unsure. The one of Np(VI) was missed by 16 mm/s when it was left out of the fit. We haven't compared this nucleus's calculated couplings with measured ones.", "Spin–orbit coupling is left out, which can move the gradients at and beside Np. In our tests it moved some heavy elements' by next to nothing, and Bi's in Bi₂Se₃ by over half.", "The gradients are those of the magnetic state, whose order, uneven filling of the orbitals or slight distortion can give a site a gradient or an asymmetry that the structure's symmetry forbids.", "The remaining notes are on the crystal's structure and ground state.", "The ground state's moments on neptunium are the spins alone, without the orbital moments that spin–orbit coupling brings. The real moments on neptunium, and their order, may be quite different, or they may vanish.", "With spin–orbit coupling a gap in r²SCAN+U is usually too narrow, so it needn't be nearer the real one than the gap without.", "r²SCAN+U can choose the wrong magnetic order, or give one to a crystal that really has none."], "caution": "The crystal's structure or ground state is in some doubt; see the notes after the results.", "structure": {"cell": {"a": 18.543, "b": 10.965, "c": 10.966, "beta": 90.35}, "sites": [["Cs", "4g", 0, 0.2409, 0], ["Cs", "4h", 0, 0.2419, 0.5], ["Cs", "4i", 0.2498, 0, 0.7512], ["Np", "4i", 0.1408, 0, 0.2517], ["Np", "4i", 0.3638, 0, 0.2497], ["O", "4i", 0.2612, 0, 0.2531], ["Cl", "4i", 0.0001, 0, 0.7508], ["Cl", "4i", 0.136, 0, 0.4897], ["Cl", "4i", 0.1373, 0, 0.0135], ["Cl", "4i", 0.3679, 0, 0.487], ["Cl", "4i", 0.3714, 0, 0.0129], ["Cl", "4i", 0.4995, 0, 0.7486], ["Cl", "8j", 0.1317, 0.263, 0.7518], ["Cl", "8j", 0.1349, 0.2383, 0.2514]], "relaxed_in": "r²SCAN+U (U = 1 eV on Np)", "starting_structure": "a guess, made by putting other elements into another crystal's structure, and relaxing or resizing it with learned potentials"}, "values": {"sites": {"Np1": {"isomer_shift_mm_per_s": -6, "quadrupole_coupling_mm_per_s": null}, "Np2": {"isomer_shift_mm_per_s": -29, "quadrupole_coupling_mm_per_s": null}}, "mean_isomer_shift_mm_per_s": -18}, "ground_state": {"method": "r²SCAN+U", "program": "dft", "energy_above_hull_meV_per_atom": 13, "magnetic_order": "ferromagnetic", "kind_of_order_is_decided_in_this_method": false}, "notes_on_the_results": {"notes": ["At Np1 the calculation gives a quadrupole coupling eQVzz of −16.18 mm/s, from Vzz = −8.27 along a (towards a neighbouring O) and η = 0.10, with Vzz in 10²¹ V/m².", "At Np2 the calculation gives a quadrupole coupling eQVzz of +19.87 mm/s, from Vzz = +10.2 at 12° to its shortest bond (to O) and η = 0.08, with Vzz in 10²¹ V/m².", "No quadrupole coupling is given as a value, since the f shell may be partly filled, and this calculation can't be relied on for which of its orbitals are filled.", "No hyperfine field is given, since at Np it usually comes mostly from the 5f electrons' orbital moment, which needs spin–orbit coupling.", "The remaining notes are on the crystal's structure and ground state.", "The crystal's relaxation began in space group I4/mmm with 16 atoms in the primitive cell, and didn't keep that symmetry.", "The magnetic order is undecided, since an order that lay near or below parallel spins in rougher runs has no final run on this structure.", "The electrons with a U may settle in several states, and this is the lowest that a search found in this cell. An order of f orbitals can distort a crystal far more here than it really does.", "The ground state's band edges weren't searched for again with spin–orbit coupling, so its gap with that may be too wide."]}, "run_times": {"this_property": ["r²SCAN single point, 2 runs (32 atoms, spin-polarised): 44 s (18 k-points) and 48 s (36 k-points) on 16 vCPUs (AMD EPYC).", "r²SCAN single point with electric field gradients (32 atoms, 36 k-points, spin-polarised, 800 eV cutoff): 10 min on 16 vCPUs (Intel Xeon).", "Together these used 3.2 vCPU-hours."]}}